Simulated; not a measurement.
{"formula": "Ti2CrPd", "space_group": "P4/mmm", "property": "magnetocrystalline anisotropy and orbital moments", "method": {"name": "r²SCAN with spin–orbit coupling, in the projected form, by second variation, summed by tetrahedra", "program": "dft", "known_error": "On 20 ferromagnetic metals in our tests, given their measured structures and orders, it had the measured easy direction for 16 and the anisotropy constant within a factor of two for 10, but another order can reverse its sign. r²SCAN has no unique form for spins that can tilt. On 60 random magnets with small cells, in the DFT code but with smearing, older PAW data and coarser k-meshes, the spin–orbit part in its multicollinear form, which we trust less, differed from the projected form's by a median of 21%, and had the other sign for 6. In the projected form, second variation came within 10% of self-consistent runs for 56 of the 58 of those that had both."}, "notes": ["The anisotropy is for 0 K, and includes the dipolar energy. We haven't tested the orbital moments against measurements.", "The remaining notes are on the crystal's structure and ground state.", "r²SCAN puts the magnetic metals Cr, Fe and Co too low in energy beside many of their compounds, so one that has been made can seem unstable, most of all where that element is among its competing phases.", "r²SCAN can give a metal moments that are too large, or that the real one lacks, and can choose the wrong order."], "values": {"anisotropy_constant_MJ_per_m3": -0.11, "anisotropy_energy_meV_per_magnetic_atom": -0.039, "easy_plane_at_right_angles_to": "c", "direction_is_clear_of_the_k_point_error": true, "spin_magnetisation_T": 0.05, "orbital_moments_μB": {"spins along c": {"Ti": 0.0, "Cr": -0.005}, "spins along a": {"Ti": -0.003, "Cr": -0.003}}}, "structure": {"cell": {"a": 3.077, "c": 6.211}, "sites": [["Ti", "2g", 0, 0, 0.2321], ["Cr", "1c", 0.5, 0.5, 0], ["Pd", "1d", 0.5, 0.5, 0.5]], "relaxed_in": "r²SCAN", "starting_structure": "a calculated one from the Open Quantum Materials Database"}, "ground_state": {"method": "r²SCAN", "program": "dft", "energy_above_hull_meV_per_atom": 31, "magnetic_order": "ferromagnetic"}, "notes_on_the_results": {"notes": ["Spin–orbit coupling is added to the collinear state by second variation. In r²SCAN the spin moments within atomic spheres are Ti −0.39, Cr 1.24, Pd −0.03 μB. The magnetic atoms are taken to be those of Cr.", "The spins lie in the plane at right angles to c. Along c they cost 0.0395 meV per magnetic atom more, so K = −0.108 MJ/m³, to within about 0.022 from the k-points and how they are summed.", "In meV per magnetic atom, the energy along a less that along c is made of −0.0297 from spin–orbit coupling in second variation with smearing, −0.0011 from removing the smearing and −0.0087 from the dipolar fields between the atoms (without a sample's shape). Half the change in each element's spin–orbit energy is Ti −0.0039, Cr −0.0118, Pd −0.0140. That splits what two elements cause together equally between them, and would add up to the first part if second order were exact.", "Orbital moments are means over a site's atoms, projected on orthogonalised (Löwdin) atomic orbitals, in second variation, and positive where parallel to the atom's spin.", "The anisotropy field 2|K|/M would be 5.1 T, but no field, magnetic hardness or energy product is given as a value where μ₀M is under 0.2 T.", "The dipolar part is summed over the spin density of the run without spin–orbit coupling. It leaves out each atom's field on itself, taking an atom to be all the points that lie nearest to it. With touching spheres as the atoms, it would be −0.0086 meV per magnetic atom, in place of −0.0087.", "In its projected form, r²SCAN sees the spin density only along the direction that is being tested, so a tilt of the spins away from that direction has no exchange field.", "The finest k-mesh has 4,608 points. The directions' energies are summed on it by tetrahedra, which have no smearing but converge more slowly with the k-mesh. The density, the spin and orbital moments and the elements' shares have a Gaussian smearing of 0.1 eV. The PAW data and the cutoff, of 528 eV, are the defaults of the DFT code."]}, "run_times": {"this_property": ["r²SCAN single point (4 atoms, 576 k-points, spin-polarised): 12 s on 4 vCPUs (Intel Xeon).", "NumPy and SciPy, dipolar sum over the spin density: 1 s on 4 vCPUs (Intel Xeon).", "r²SCAN single point with force-theorem magnetic anisotropy, continued from the converged state (4 atoms, 576 k-points, 4,608-point k-mesh for the non-self-consistent bands, spin-polarised): 74 s on 4 vCPUs (Intel Xeon).", "Together these used 5.8 vCPU-minutes."]}}